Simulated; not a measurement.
{"formula": "RbFeNbTe3", "space_group": "P2_1/m", "property": "orbital make-up of the electronic states", "method": {"name": "r²SCAN+rVV10, with Löwdin's projections of the states", "program": "our DFT code", "known_error": "In our tests on 61 crystals, our DFT code and VASP agreed within 0.05 eV on a centre and 1 point on a share nine times in ten, but another choice of orbitals often changes a share by 10 to 60% of itself, and typically moves a centre by 0.1 eV, or by 0.3 for an early metal's d and 0.7 for a metal's p."}, "notes": ["Our DFT code projects the states on free atoms' orbitals, made orthogonal by Löwdin's method, and our own script averages over energy, so counts and shares are approximate.", "A shell's centre is the mean energy of the middle 80% of its filled states, over all its element's atoms, and its marks are the means around their 10% and 90% points. Its count includes its share of the bonds, so a formally empty shell has one too.", "Energies are from the Fermi level, and states are counted down to −12 eV, or −17 for Rb 4p, Nb 4d, Te 5s and Te 5p. A shell may have gaps between its marks, so its centre is a mean and needn't be a level. Weight in a distant band can pull a mark far out, and the centre too.", "Densities of states are of both spins, and are converged to about 5%, except beside narrow peaks and in dips. Those at the Fermi level are averaged over about 0.1 eV, so beside a steep edge they take in its tail.", "The empty d shell of Rb isn't projected on, though those of Ca, Sr and Ba are. So the other atoms' figures take in part of that weight, and can read up to about a fifth higher than they would beside one of those three.", "The rest of the states lies in shells that aren't named, such as most elements' outer s, or in no orbital, as between the atoms. Most metals' empty p shells aren't projected on, so their neighbours' counts and shares take in part of that weight.", "These states are calculated without spin–orbit coupling, which would split Rb 4p and Te 5p.", "The remaining notes are on the crystal's structure and ground state.", "r²SCAN+rVV10 can give a metal moments that are too large, or that the real one lacks, and can choose the wrong order.", "r²SCAN puts the magnetic metals Cr, Fe and Co too low in energy beside many of their compounds, so this crystal's energy above the hull may be too high."], "caution": "The crystal's structure or ground state is in some doubt; see the notes after the results.", "structure": {"cell": {"a": 9.386, "b": 3.921, "c": 10.38, "beta": 114.39}, "sites": [["Rb", "2e", -0.0013, 0.25, 0.2307], ["Fe", "2e", 0.4817, 0.25, 0.9005], ["Nb", "2e", 0.5291, 0.25, 0.3137], ["Te", "2e", 0.2451, 0.25, 0.6508], ["Te", "2e", 0.303, 0.25, 0.0424], ["Te", "2e", 0.6578, 0.25, 0.6229]], "relaxed_in": "r²SCAN+rVV10", "starting_structure": "a calculated one from the Open Quantum Materials Database"}, "values": {"filled_shells": {"Rb 4p": {"electrons_per_atom": 6.0, "centre_eV": -12.36, "lower_mark_eV": -12.7, "upper_mark_eV": -11.8}, "Fe 3d": {"electrons_per_atom": 6.7, "centre_eV": -3.02, "lower_mark_eV": -4.7, "upper_mark_eV": -0.9}, "Nb 4d": {"electrons_per_atom": 4.3, "centre_eV": -2.73, "lower_mark_eV": null, "upper_mark_eV": -0.8}, "Te 5s": {"electrons_per_atom": 1.8, "centre_eV": -11.63, "lower_mark_eV": -12.6, "upper_mark_eV": -8.9}, "Te 5p": {"electrons_per_atom": 4.5, "centre_eV": -3.23, "lower_mark_eV": -5.1, "upper_mark_eV": -1.3}}, "states_at_the_fermi_level_per_eV_per_atom": 0.056, "mean_states_per_eV_per_atom_in_ranges_from_the_fermi_level": {"−1.5 to 0 eV": 0.51, "−0.3 to 0 eV": 0.16, "0 to 0.3 eV": 0.18, "0 to 1.5 eV": 0.67}, "shares_at_the_fermi_level_percent": {"Te 5p": 41, "Nb 4d": 41, "Fe 3d": 13, "the rest": 5}, "states_at_the_fermi_level_per_eV_per_atom_of_its_element": {"Fe 3d": 0.044, "Nb 4d": 0.14, "Te 5s": 0.0, "Te 5p": 0.046}}, "ground_state": {"method": "r²SCAN+rVV10", "program": "our DFT code", "energy_above_hull_meV_per_atom": 26, "magnetic_order": "ferrimagnetic", "kind_of_order_is_decided_in_this_method": false}, "notes_on_the_results": {"notes": ["Part of Nb 4d lies far down, among the s bands, which pull its lower mark down to −6.8 eV, so that isn't given as a value.", "Within 1.5 eV of the Fermi level the density of states, per eV and atom and averaged over about 0.1 eV, is highest (1.19) at +1.40 eV. Within 1.5 eV of the Fermi level it is lowest (0.049) at +0.05 eV.", "The remaining notes are on the crystal's structure and ground state.", "The magnetic order is undecided, since the lowest states are too close to rank with confidence.", "The ground state's bands, in r²SCAN+rVV10, touch or overlap only slightly, and that functional can close a real gap."]}, "run_times": {"this_property": ["Our DFT code, r²SCAN+rVV10 single point with density of states (12 atoms, 144 k-points, 952-point k-mesh for the density of states, spin-polarised): 95 s on 16 vCPUs (AMD EPYC)."]}}